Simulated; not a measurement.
{"formula": "Sr2Pd2Al", "space_group": "C2/c", "property": "relaxed structure and formation energy", "method": {"name": "r²SCAN", "program": "dft", "known_error": "On alloys and other crystals with few anions or none in our tests, it missed measured formation enthalpies by 0.05 eV per atom and volumes by 1.5% on average. Its competing phases and elements may have used any of our builds. Put on one zero, their energies agreed within 0.13 meV per atom in nine of ten, but about one magnetic run in fifty ended in another state."}, "notes": ["A learned potential took the relaxation's first steps, and DFT finished it. No distortion of lower symmetry was looked for, except any that an order of spins or orbitals brings, so the crystal may be unstable against one.", "The hull is built from a list of measured and predicted phases of these elements, in the same method. Most of those were relaxed by a learned potential and then loosely by DFT, which in a few left the potential's cell as it was.", "In our tests the cohesive energies of 22 transition metals missed by 0.4 eV per atom on average, and a compound carries its elements' errors in proportion.", "The states at the Fermi level are averaged over about 0.1 eV.", "The formation energy is relative to fcc Sr (ferromagnetic in r²SCAN, unlike the real metal; the moments lower that metal by about 8 meV per Sr atom), fcc Pd (ferromagnetic in r²SCAN, unlike the real metal; the moments lower that metal by about 10 meV per Pd atom) and fcc Al."], "values": {"formation_energy_eV_per_atom": -0.692, "energy_above_hull_meV_per_atom": 0, "cohesive_energy_eV_per_atom": 3.77, "band_gap_eV": 0.0, "states_at_fermi_level_per_eV_per_atom": 0.24, "unenhanced_sommerfeld_coefficient_mJ_per_K2_per_mol_of_atoms": 0.57, "density_g_per_cm3": 5.65, "volume_Å3_per_atom": 24.41, "magnetic_order": "none", "dimensions_of_bonding": 3, "is_polar": false, "nearest_neighbours_Å": {"Pd–Al": 2.55, "Sr–Pd": 3.19}, "neighbours": {"Sr": "6 Pd at 3.19 to 3.27 Å, 4 Al at 3.48 to 3.69 Å and 5 Sr at 3.75 to 3.83 Å", "Pd": "2 Al at 2.55 and 2.59 Å (110° apart), 2 Pd at 2.97 and 3.01 Å and 6 Sr at 3.19 to 3.27 Å", "Al": "4 Pd (2 at 2.55 and 2 at 2.59 Å) and 8 Sr at 3.48 to 3.69 Å"}, "lowest_mixture_of_other_formulas": [{"formula": "Sr3Pd4Al2", "space_group": "C2/m", "share_of_atoms": 0.654, "formation_energy_eV_per_atom": -0.731, "structure_is_from": "Alexandria"}, {"formula": "Sr7Pd3", "space_group": "Pnma", "share_of_atoms": 0.182, "formation_energy_eV_per_atom": -0.425, "structure_is_by_analogy": true}, {"formula": "SrPdAl", "space_group": "Pbcm", "share_of_atoms": 0.164, "formation_energy_eV_per_atom": -0.667, "structure_is_by_analogy": true}], "energy_above_that_mixture_meV_per_atom": -28}, "measured": ["Measured on Sr2AlPd2 (Fdd2): volume 24.52 Å³/atom (293 K, diffraction)."], "structure": {"cell": {"a": 10.296, "b": 6.078, "c": 7.981, "beta": 102.22}, "sites": [["Sr", "8f", 0.1504, 0.1276, 0.1481], ["Pd", "8f", 0.1233, 0.372, 0.5044], ["Al", "4e", 0, 0.6072, 0.25]], "relaxed_in": "r²SCAN", "before_relaxation": {"source": "a calculated one from the Open Quantum Materials Database", "space_group": "C2/c", "cell": {"a": 10.311, "b": 6.09, "c": 8.005, "beta": 102.03}, "sites": [["Sr", "8f", 0.1504, 0.1263, 0.1484], ["Pd", "8f", 0.124, 0.3717, 0.5043], ["Al", "4e", 0, 0.6076, 0.25]]}}, "notes_on_the_results": {"notes": ["Another structure of this formula, a measured one (COD 1561386) in space group Fdd2, lies 5 meV per atom above the crystal, which counts as a tie, and has nearly the same volume.", "The relaxed crystal is itself among the listed phases, one built by analogy with a form of Sr₂Pd₂In.", "No lower state came from starting with parallel spins.", "It has no gap, as the valence and conduction bands overlap, by at least 0.59 eV."]}, "run_times": {"relaxation_and_ground_state": ["The learned potential PET-MAD, first guess at the structure, which DFT may not use (10 atoms): 15 s on 4 vCPUs (AMD EPYC).", "r²SCAN single point, 2 runs (10 atoms): 13 s (144 k-points, light settings) and 18 s (48 k-points, spin-polarised) on 4 vCPUs (AMD EPYC).", "r²SCAN single point, 3 runs (10 atoms): from 7 s (144 k-points, spin-polarised, light settings) to 9 s (405 k-points) on 16 vCPUs (AMD EPYC), summing to 24 s.", "r²SCAN relaxation (10 atoms, 144 k-points, 5 steps): 9 s on 16 vCPUs (AMD EPYC).", "r²SCAN single point with band energies, 3 runs (10 atoms, 192 k-points): from 13 s (bands at 48 k-points) to 17 s (bands at 268 k-points) on 16 vCPUs (AMD EPYC), summing to 46 s.", "Together these used 24 vCPU-minutes."]}}